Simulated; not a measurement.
{"series": "Ions by the loss of OH from CoClₙ(OH), in the gas", "what_changes": "the number of Cl ligands, n", "about": "These values are gathered from the members' own records, and the series may have further members that aren't given here. A pair of members is compared in the methods that have both. The methods disagree on it if two put it in opposite orders, each by more than any stated margin, and it's otherwise too close to tell if one is within that margin. Signs are counted likewise. A percentage is null where the mean size is within the margin. Agreement between methods doesn't show that they're right.", "quantities": [{"quantity": "the threshold at 0 K of dissociative attachment, with the electron on what is lost, in eV", "methods_and_checks": ["A threshold is the least energy that an electron has to bring for the parts at rest, with no barrier or resonance calculated, and a negative one means that the step gives out energy. Single points in PySCF, in a triple-zeta basis with diffuse functions (quadruple zeta for CCSD(T)), on ωB97X-D3(BJ) structures, with a shared spin–orbit shift and, unless the value is vertical, zero-point energy. A member may never have been made. Each ion has the lowest form that any start reached. Other isomers weren't searched for, and may lie lower. Thresholds of attachment aren't checked against measurements."], "members": [{"member": "e⁻ + Co(OH) → Co + OH⁻", "note": "In ωB97M-V, Co(OH) is a mixture of spins (⟨S²⟩ is 2.29, against 2.00 for a pure triplet), and no energy is corrected for that.", "ωB97M-V": 2.05, "PBE0-D3(BJ)": 1.87, "r²SCAN-D4": 1.97, "B2GP-PLYP-D3(BJ)": 1.41, "CCSD(T)": 1.99}, {"member": "e⁻ + CoCl(OH) → CoCl + OH⁻", "note": "In the reference determinant of CCSD(T), CoCl is a mixture of spins (⟨S²⟩ is 2.62, against 2.00 for a pure triplet), which makes CCSD(T) and B2GP-PLYP-D3(BJ) less sure. In B2GP-PLYP-D3(BJ), CoCl slid away from the electronic state that it started in.", "ωB97M-V": 2.34, "PBE0-D3(BJ)": 2.48, "r²SCAN-D4": 2.56, "B2GP-PLYP-D3(BJ)": 2.79, "CCSD(T)": 2.63}, {"member": "e⁻ + CoCl2(OH) → CoCl2 + OH⁻", "ωB97M-V": 0.02, "PBE0-D3(BJ)": 0.37, "r²SCAN-D4": 0.89, "B2GP-PLYP-D3(BJ)": 0.01, "CCSD(T)": 0.25}], "agreement": {"margin": 0.05, "all methods": {"on_each_member's_sign": {"agree": 2, "disagree": 0, "too_close_to_tell": 1}, "on_each_pair's_order": {"agree": 3, "disagree": 0}}, "PBE0-D3(BJ) against ωB97M-V": {"on_each_member's_sign": {"agree": 2, "disagree": 0, "too_close_to_tell": 1}, "on_each_pair's_order": {"agree": 3, "disagree": 0}, "mean_difference": 0.103, "mean_absolute_difference_as_percent_of_the_mean_size": 15.2, "mean_absolute_difference_in_changes_between_members_as_percent_of_their_mean_size": 22.8}, "r²SCAN-D4 against ωB97M-V": {"on_each_member's_sign": {"agree": 2, "disagree": 0, "too_close_to_tell": 1}, "on_each_pair's_order": {"agree": 3, "disagree": 0}, "mean_difference": 0.337, "mean_absolute_difference_as_percent_of_the_mean_size": 26.5, "mean_absolute_difference_in_changes_between_members_as_percent_of_their_mean_size": 40.9}, "B2GP-PLYP-D3(BJ) against ωB97M-V": {"on_each_member's_sign": {"agree": 2, "disagree": 0, "too_close_to_tell": 1}, "on_each_pair's_order": {"agree": 3, "disagree": 0}, "mean_difference": -0.0667, "mean_absolute_difference_as_percent_of_the_mean_size": 24.9, "mean_absolute_difference_in_changes_between_members_as_percent_of_their_mean_size": 47.0}, "CCSD(T) against ωB97M-V": {"on_each_member's_sign": {"agree": 2, "disagree": 0, "too_close_to_tell": 1}, "on_each_pair's_order": {"agree": 3, "disagree": 0}, "mean_difference": 0.153, "mean_absolute_difference_as_percent_of_the_mean_size": 13.2, "mean_absolute_difference_in_changes_between_members_as_percent_of_their_mean_size": 15.1}}}, {"quantity": "the threshold at 0 K of dissociative ionisation, in eV", "methods_and_checks": ["A threshold is the least energy that an electron has to bring for the parts at rest, with no barrier or resonance calculated, and a negative one means that the step gives out energy. Single points in PySCF, in a triple-zeta basis with diffuse functions (quadruple zeta for CCSD(T)), on ωB97X-D3(BJ) structures, with a shared spin–orbit shift and, unless the value is vertical, zero-point energy. A member may never have been made. Each ion has the lowest form that any start reached. Other isomers weren't searched for, and may lie lower. The check that follows covers only the members that are marked as within it. On 16 measured thresholds of dissociative ionisation (of halomethanes, three hydrides and three carbonyls), ωB97M-V is off by a mean of 0.25 eV (2.1%), which passes the limit of 3% that was set beforehand, as do its trends."], "members": [{"member": "e⁻ + Co(OH) → Co⁺ + OH + 2 e⁻", "note": "In ωB97M-V, Co(OH) is a mixture of spins (⟨S²⟩ is 2.29, against 2.00 for a pure triplet), and no energy is corrected for that.", "ωB97M-V": 11.01, "PBE0-D3(BJ)": 11.07, "r²SCAN-D4": 11.57, "B2GP-PLYP-D3(BJ)": 10.57, "CCSD(T)": 11.17}, {"member": "e⁻ + CoCl(OH) → CoCl⁺ + OH + 2 e⁻", "ωB97M-V": 12.79, "PBE0-D3(BJ)": 12.65, "r²SCAN-D4": 12.87, "B2GP-PLYP-D3(BJ)": 12.79, "CCSD(T)": 12.95}, {"member": "e⁻ + CoCl2(OH) → CoCl2⁺ + OH + 2 e⁻", "ωB97M-V": 12.54, "PBE0-D3(BJ)": 12.34, "r²SCAN-D4": 12.47, "B2GP-PLYP-D3(BJ)": 12.37, "CCSD(T)": 12.64}], "agreement": {"margin": 0.05, "all methods": {"on_each_member's_sign": {"agree": 3, "disagree": 0}, "on_each_pair's_order": {"agree": 3, "disagree": 0}}, "PBE0-D3(BJ) against ωB97M-V": {"on_each_member's_sign": {"agree": 3, "disagree": 0}, "on_each_pair's_order": {"agree": 3, "disagree": 0}, "mean_difference": -0.0933, "mean_absolute_difference_as_percent_of_the_mean_size": 1.1, "mean_absolute_difference_in_changes_between_members_as_percent_of_their_mean_size": 14.6}, "r²SCAN-D4 against ωB97M-V": {"on_each_member's_sign": {"agree": 3, "disagree": 0}, "on_each_pair's_order": {"agree": 3, "disagree": 0}, "mean_difference": 0.19, "mean_absolute_difference_as_percent_of_the_mean_size": 2.0, "mean_absolute_difference_in_changes_between_members_as_percent_of_their_mean_size": 35.4}, "B2GP-PLYP-D3(BJ) against ωB97M-V": {"on_each_member's_sign": {"agree": 3, "disagree": 0}, "on_each_pair's_order": {"agree": 3, "disagree": 0}, "mean_difference": -0.203, "mean_absolute_difference_as_percent_of_the_mean_size": 1.7, "mean_absolute_difference_in_changes_between_members_as_percent_of_their_mean_size": 24.7}, "CCSD(T) against ωB97M-V": {"on_each_member's_sign": {"agree": 3, "disagree": 0}, "on_each_pair's_order": {"agree": 3, "disagree": 0}, "mean_difference": 0.14, "mean_absolute_difference_as_percent_of_the_mean_size": 1.2, "mean_absolute_difference_in_changes_between_members_as_percent_of_their_mean_size": 3.4}}}, {"quantity": "the threshold at 0 K of dissociative attachment, with the electron on what remains, in eV", "methods_and_checks": ["A threshold is the least energy that an electron has to bring for the parts at rest, with no barrier or resonance calculated, and a negative one means that the step gives out energy. Single points in PySCF, in a triple-zeta basis with diffuse functions (quadruple zeta for CCSD(T)), on ωB97X-D3(BJ) structures, with a shared spin–orbit shift and, unless the value is vertical, zero-point energy. A member may never have been made. Each ion has the lowest form that any start reached. Other isomers weren't searched for, and may lie lower. Thresholds of attachment aren't checked against measurements."], "members": [{"member": "e⁻ + Co(OH) → Co⁻ + OH", "note": "In ωB97M-V, Co(OH) is a mixture of spins (⟨S²⟩ is 2.29, against 2.00 for a pure triplet), and no energy is corrected for that.", "ωB97M-V": 2.76, "PBE0-D3(BJ)": 2.58, "r²SCAN-D4": 2.68, "B2GP-PLYP-D3(BJ)": 2.28, "CCSD(T)": 2.71}, {"member": "e⁻ + CoCl(OH) → CoCl⁻ + OH", "ωB97M-V": 2.68, "PBE0-D3(BJ)": 2.6, "r²SCAN-D4": 2.6, "B2GP-PLYP-D3(BJ)": 2.82, "CCSD(T)": 2.83}, {"member": "e⁻ + CoCl2(OH) → CoCl2⁻ + OH", "note": "ωB97M-V is 0.36 eV from CCSD(T) for this value, so the main value is unsure. In the reference determinant of B2GP-PLYP-D3(BJ), CoCl2⁻ is a mixture of spins (⟨S²⟩ is 2.17, against 2.00 for a pure triplet), which makes B2GP-PLYP-D3(BJ) less sure.", "ωB97M-V": -0.81, "PBE0-D3(BJ)": -0.47, "r²SCAN-D4": -0.01, "B2GP-PLYP-D3(BJ)": -0.94, "CCSD(T)": -0.45}], "agreement": {"margin": 0.05, "all methods": {"on_each_member's_sign": {"agree": 2, "disagree": 0, "too_close_to_tell": 1}, "on_each_pair's_order": {"agree": 2, "disagree": 1}}, "PBE0-D3(BJ) against ωB97M-V": {"on_each_member's_sign": {"agree": 3, "disagree": 0}, "on_each_pair's_order": {"agree": 2, "disagree": 0, "too_close_to_tell": 1}, "mean_difference": 0.0267, "mean_absolute_difference_as_percent_of_the_mean_size": 9.6, "mean_absolute_difference_in_changes_between_members_as_percent_of_their_mean_size": 14.6}, "r²SCAN-D4 against ωB97M-V": {"on_each_member's_sign": {"agree": 2, "disagree": 0, "too_close_to_tell": 1}, "on_each_pair's_order": {"agree": 3, "disagree": 0}, "mean_difference": 0.213, "mean_absolute_difference_as_percent_of_the_mean_size": 15.4, "mean_absolute_difference_in_changes_between_members_as_percent_of_their_mean_size": 24.6}, "B2GP-PLYP-D3(BJ) against ωB97M-V": {"on_each_member's_sign": {"agree": 3, "disagree": 0}, "on_each_pair's_order": {"agree": 2, "disagree": 1}, "mean_difference": -0.157, "mean_absolute_difference_as_percent_of_the_mean_size": 12.0, "mean_absolute_difference_in_changes_between_members_as_percent_of_their_mean_size": 17.4}, "CCSD(T) against ωB97M-V": {"on_each_member's_sign": {"agree": 3, "disagree": 0}, "on_each_pair's_order": {"agree": 2, "disagree": 1}, "mean_difference": 0.153, "mean_absolute_difference_as_percent_of_the_mean_size": 9.0, "mean_absolute_difference_in_changes_between_members_as_percent_of_their_mean_size": 11.5}}}]}